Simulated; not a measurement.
{"formula": "K2Hg3Sn2S8", "space_group": "Aea2", "property": "a calculation that gave no result", "of": "a U for most anions' p and metals' d shells, and the gap", "method": {"name": "ACBN0, starting from the crystal as relaxed in r²SCAN+rVV10", "program": "Octopus 16.4", "in_general": "ACBN0 gives most anions' p shells and most metals' filled or filling d shells a U, from their Hartree–Fock energy, self-consistently in PBEsol without spin–orbit coupling. Its orbitals aren't orthogonalised, which can change gaps by 1 eV. A magnet starts from its ground state's order, and its orbitals' states aren't searched. On 67 crystals, four magnetic, our tests missed measured gaps by 0.5 eV on average, and by up to 2.4. Our own scripts read the gaps from them."}, "notes": ["Its times may leave out other runs that it had begun."], "structure": {"cell": {"a": 19.596, "b": 9.959, "c": 8.32}, "sites": [["K", "8b", 0.1203, 0.213, 0], ["Hg", "4a", 0, 0, 0.3497], ["Hg", "8b", 0.2448, 0.4648, 0.1837], ["Sn", "8b", 0.1315, 0.2188, 0.5017], ["S", "8b", 0.0275, 0.2308, 0.3432], ["S", "8b", 0.124, 0.0163, 0.6608], ["S", "8b", 0.1331, 0.4212, 0.6614], ["S", "8b", 0.2308, 0.2158, 0.343]], "relaxed_in": "r²SCAN+rVV10", "starting_structure": "a measured one from the Crystallography Open Database"}, "notes_on_the_results": {"notes": ["The calculation was stopped at our limit on time or memory, which doesn't show that ACBN0 fails here."]}, "run_times": {"this_calculation": ["Octopus, PBEsol ACBN0 self-consistent DFT+U ground state, unfinished (30 atoms, 32 k-points, 38×38×116 real-space grid): 16 min on 60 vCPUs (Intel Xeon)."]}}